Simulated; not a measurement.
{"formula": "AlF3", "space_group": "R-3c", "property": "a dopant's or impurity's charge states, levels and formation energy", "of": {"defect": "interstitial W"}, "series": ["Guests between the atoms in AlF3 (R-3c)", "W between the atoms in different crystals"], "results": {"r²SCAN": {"method": {"name": "r²SCAN supercell at one k-point, searched from several starting structures in PBEsol, with more supplied afterwards, corrected for its size, and set against HSE06's band edges, with the energies of the states that are stable or nearly so from a larger supercell of 152 atoms", "program": "VASP 6.6.1 for the supercells and the alignment of the band edges, and our DFT code for the host's permittivities, gap in HSE06 and competing phases, with our own scripts for the search, the relaxations and the size correction", "known_error": "As it's run here, against 10 measured levels of interstitials (all in Si or Ge), this method was 0.08 eV off on average, or 7% of the gap (18% at worst), where guessing mid-gap is 27% off. Any that it didn't find in the gap (2) count as at its edge. That passed our mark. As it's run here, against 33 measured levels of 4d and 5d metals on a site (21 in Si or Ge), this method was 0.18 eV off on average, or 14% of the gap (35% at worst), and mostly too high, where guessing mid-gap is 26% off. Any that it didn't find in the gap (5) count as at its edge. That passed our mark. The tests of the method as it's run here weren't blind: the calculation, and our rules for which values count, were refined after results on those cases had been seen, though nothing was fitted to them. Formation energies were checked only for 8 interstitial 3d metals in Si, and were 0.43 eV (16%) from measured ones on average, and mostly too low.", "formation_energies": "They are VASP's, all lowered by 0.31 eV, which is our DFT code's difference from it on single points at a charge of +2, each with its own elements. That is because VASP's PAW files here are lighter. At a charge of +5 the shifted energy still lies about 0.57 eV above our DFT code's. The codes' difference can change with the guest's valence and bonds, so at another charge most of that shift may not apply."}, "values": {"host_band_gap_in_HSE06_eV": 10.52, "stable_charges": [5, 4, 3, 2, 1, 0, -1, -2], "transition_levels": [{"charges": "+5/+4", "above_valence_band_eV": 1.3, "below_conduction_band_eV": 9.22}, {"charges": "+4/+3", "above_valence_band_eV": 3.45, "below_conduction_band_eV": 7.07}, {"charges": "+3/+2", "above_valence_band_eV": 4.57, "below_conduction_band_eV": 5.95}, {"charges": "+2/+1", "above_valence_band_eV": 6.71, "below_conduction_band_eV": 3.81}, {"charges": "+1/0", "above_valence_band_eV": 7.04, "below_conduction_band_eV": 3.48}, {"charges": "0/-1", "above_valence_band_eV": 9.05, "below_conduction_band_eV": 1.47}, {"charges": "-1/-2", "above_valence_band_eV": 9.61, "below_conduction_band_eV": 0.91}], "formation_energy_with_fermi_level_at_valence_band_top_eV": {"+6": -11.39, "+2": -3.08, "+1": 3.63, "0": 10.67, "-1": 19.72, "-2": 29.32, "-3": 40.28}, "formation_energy_with_fermi_level_in_mid_gap_eV": 7.44, "growth_for_these_energies": {"favours_the_defect": "most", "chemical_potentials_from_elements_at_0_K_eV": {"W": 0.0}, "in_equilibrium_with": ["elemental W"]}, "unpaired_electrons": {"+5": 1, "+4": 2, "+3": 3, "+2": 2, "+1": 1, "0": 2, "-1": 1, "-2": 2}, "capture_of_a_carrier": {"charge_before": 3, "captures": "electron", "zero_phonon_line_eV": 5.95, "relaxation_energy_eV": 4.15, "mean_phonon_energy_meV": null, "huang_rhys_factor": null, "classical_barrier_to_nonradiative_capture_eV": null, "emission_peak_if_radiative_eV": 1.8, "emission_width_at_300_K_eV": null}}, "bader_charges": {"method": "Bader's partition of r²SCAN's density in our DFT code, on VASP's structures and spins, in units of e. They are usually much smaller than formal charges.", "by_the_cell's_charge": {"+5": {"guest": 3.2, "nearest_neighbours": [{"element": "F", "count": 6, "mean_charge": -0.68, "in_the_perfect_crystal": -0.89}]}, "+4": {"guest": 2.76, "nearest_neighbours": [{"element": "F", "count": 6, "mean_charge": -0.75, "in_the_perfect_crystal": -0.89}]}, "+3": {"guest": 2.24, "nearest_neighbours": [{"element": "F", "count": 6, "mean_charge": -0.81, "in_the_perfect_crystal": -0.89}]}, "+2": {"guest": 1.51, "nearest_neighbours": [{"element": "Al", "count": 1, "mean_charge": 2.52, "in_the_perfect_crystal": 2.67}, {"element": "F", "count": 6, "mean_charge": -0.82, "in_the_perfect_crystal": -0.89}]}, "+1": {"guest": 0.9, "nearest_neighbours": [{"element": "Al", "count": 1, "mean_charge": 2.46, "in_the_perfect_crystal": 2.67}, {"element": "F", "count": 6, "mean_charge": -0.85, "in_the_perfect_crystal": -0.89}]}, "0": {"guest": 0.29, "nearest_neighbours": [{"element": "Al", "count": 2, "mean_charge": 2.47, "in_the_perfect_crystal": 2.66}, {"element": "F", "count": 4, "mean_charge": -0.84, "in_the_perfect_crystal": -0.89}]}, "−1": {"guest": -0.36, "nearest_neighbours": [{"element": "Al", "count": 2, "mean_charge": 2.4, "in_the_perfect_crystal": 2.66}, {"element": "F", "count": 4, "mean_charge": -0.85, "in_the_perfect_crystal": -0.89}]}, "−2": {"guest": -0.94, "nearest_neighbours": [{"element": "F", "count": 3, "mean_charge": -0.84, "in_the_perfect_crystal": -0.89}]}}}, "second_code": {"method": "Our DFT code repeated the stable states in r²SCAN as single points on VASP's structures and spins, with its own PAW files and its own energies of the elements. It then searched each for a lower electronic state, with the spin free and the atoms held. The structures, the band edges, any change in a larger supercell and any hydrogen-like estimate are taken from the first calculation, so those aren't checked.", "levels_above_valence_band": {"(+5/+4)": {"VASP_eV": 1.3, "dft_eV": 1.54, "difference_as_percent_of_the_gap": 2.3}, "(+4/+3)": {"VASP_eV": 3.45, "dft_eV": 3.61, "difference_as_percent_of_the_gap": 1.5}, "(+3/+2)": {"VASP_eV": 4.57, "dft_eV": 4.72, "difference_as_percent_of_the_gap": 1.5}, "(+2/+1)": {"VASP_eV": 6.71, "dft_eV": 6.82, "difference_as_percent_of_the_gap": 1.1}, "(+1/0)": {"VASP_eV": 7.04, "dft_eV": 7.01, "difference_as_percent_of_the_gap": -0.3}, "(0/−1)": {"VASP_eV": 9.05, "dft_eV": 9.0, "difference_as_percent_of_the_gap": -0.4}, "(−1/−2)": {"VASP_eV": 9.61, "dft_eV": 9.61, "difference_as_percent_of_the_gap": 0.0}}, "formation_energy_from_the_elements_in_mid_gap": {"VASP_eV": 7.75, "dft_eV": 7.44, "difference_as_percent": -4.0}, "search_by_charge": {"+5": "It found no state more than 0.05 eV lower.", "+4": "It found no state more than 0.05 eV lower.", "+3": "It found no state more than 0.05 eV lower.", "+2": "It found no state more than 0.05 eV lower.", "+1": "It found no state more than 0.05 eV lower.", "0": "It found no state more than 0.05 eV lower.", "−1": "It found no state more than 0.05 eV lower.", "−2": "It found no state more than 0.05 eV lower."}}}, "HSE06": {"method": {"name": "HSE06 supercell at one k-point, with the atoms relaxed from where r²SCAN left them after a search in PBEsol, and also from where the other hybrid did, and from the structures that were supplied afterwards, and corrected for its size, with r²SCAN's changes of energy in a larger supercell of 152 atoms", "program": "Our DFT code, after the semilocal runs in VASP 6.6.1, with our own scripts for the search, the relaxations and the size correction", "known_error": "As it's run here, against 9 measured levels of interstitials (all in Si or Ge), this method was 0.13 eV off on average, or 12% of the gap (28% at worst), where guessing mid-gap is 26% off. Any that it didn't find in the gap (2) count as at its edge. That missed our pass mark, since it lacked over a fifth of the levels. It gave no value for 1 more. As it's run here, against 33 measured levels of 4d and 5d metals on a site (21 in Si or Ge), this method was 0.12 eV off on average, or 10% of the gap (32% at worst), and mostly too high, where guessing mid-gap is 26% off. Any that it didn't find in the gap (6) count as at its edge. That passed our mark. The tests of the method as it's run here weren't blind: the calculation, and our rules for which values count, were refined after results on those cases had been seen, though nothing was fitted to them."}, "values": {"host_band_gap_eV": 10.54, "stable_charges": [5, 4, 3, 2, 1, 0, -1, -2], "transition_levels": [{"charges": "+5/+4", "above_valence_band_eV": 1.4, "below_conduction_band_eV": 9.15}, {"charges": "+4/+3", "above_valence_band_eV": 3.56, "below_conduction_band_eV": 6.99}, {"charges": "+3/+2", "above_valence_band_eV": 4.74, "below_conduction_band_eV": 5.81}, {"charges": "+2/+1", "above_valence_band_eV": 6.73, "below_conduction_band_eV": 3.82}, {"charges": "+1/0", "above_valence_band_eV": 6.99, "below_conduction_band_eV": 3.55}, {"charges": "0/-1", "above_valence_band_eV": 8.92, "below_conduction_band_eV": 1.63}, {"charges": "-1/-2", "above_valence_band_eV": 9.66, "below_conduction_band_eV": 0.88}], "capture_of_a_carrier": {"charge_before": 3, "captures": "electron", "zero_phonon_line_eV": 5.81, "relaxation_energy_eV": 4.19, "mean_phonon_energy_meV": null, "huang_rhys_factor": null, "classical_barrier_to_nonradiative_capture_eV": null, "emission_peak_if_radiative_eV": 1.62, "emission_width_at_300_K_eV": null}}}, "DD-RSH-CAM": {"method": {"name": "DD-RSH-CAM supercell at one k-point, with the atoms relaxed from where r²SCAN left them after a search in PBEsol, and also from where the other hybrid did, and from the structures that were supplied afterwards, and corrected for its size, with r²SCAN's changes of energy in a larger supercell of 152 atoms", "program": "Our DFT code, after the semilocal runs in VASP 6.6.1, with our own scripts for the search, the relaxations and the size correction", "known_error": "As it's run here, against 9 measured levels of interstitials (all in Si or Ge), this method was 0.23 eV off on average, or 20% of the gap (54% at worst), and mostly too high, where guessing mid-gap is 26% off. Any that it didn't find in the gap (2) count as at its edge. That missed our pass mark, since it lacked over a fifth of the levels. It gave no value for 1 more. As it's run here, against 31 measured levels of 4d and 5d metals on a site (21 in Si or Ge), this method was 0.17 eV off on average, or 13% of the gap (32% at worst), and mostly too high, where guessing mid-gap is 25% off. Any that it didn't find in the gap (6) count as at its edge. That passed our mark. It gave no value for 2 more. The tests of the method as it's run here weren't blind: the calculation, and our rules for which values count, were refined after results on those cases had been seen, though nothing was fitted to them."}, "values": {"host_band_gap_eV": 15.53, "stable_charges": [6, 5, 4, 3, 2, 1, 0, -1, -2, -3, -4], "transition_levels": [{"charges": "+6/+5", "above_valence_band_eV": 1.95, "below_conduction_band_eV": 13.58}, {"charges": "+5/+4", "above_valence_band_eV": 3.78, "below_conduction_band_eV": 11.75}, {"charges": "+4/+3", "above_valence_band_eV": 6.1, "below_conduction_band_eV": 9.42}, {"charges": "+3/+2", "above_valence_band_eV": 7.98, "below_conduction_band_eV": 7.55}, {"charges": "+2/+1", "above_valence_band_eV": 10.03, "below_conduction_band_eV": 5.5}, {"charges": "+1/0", "above_valence_band_eV": 10.19, "below_conduction_band_eV": 5.33}, {"charges": "0/-1", "above_valence_band_eV": 12.18, "below_conduction_band_eV": 3.34}, {"charges": "-1/-2", "above_valence_band_eV": 13.43, "below_conduction_band_eV": 2.1}, {"charges": "-2/-3", "above_valence_band_eV": 14.31, "below_conduction_band_eV": 1.22}, {"charges": "-3/-4", "above_valence_band_eV": 14.54, "below_conduction_band_eV": 0.99}], "capture_of_a_carrier": {"charge_before": 2, "captures": "hole", "zero_phonon_line_eV": 7.98, "relaxation_energy_eV": 3.26, "mean_phonon_energy_meV": null, "huang_rhys_factor": null, "classical_barrier_to_nonradiative_capture_eV": null, "emission_peak_if_radiative_eV": 4.71, "emission_width_at_300_K_eV": null}}}}, "formation_energy_from_the_elements_in_mid_gap": {"about": "The guest comes from its element at 0 K, and any atom that it replaces returns to its own, so no compound limits their chemical potentials. The Fermi level is in the middle of HSE06's gap, and each method has its own lowest charge there. The elements have r²SCAN's structures and magnetic orders in each method, but for weak moments and moves worth under 0.05 eV, and any change that r²SCAN found in a larger supercell is added in each. Unless it's noted otherwise, the r²SCAN and rev-vdW-DF2 values are VASP's, shifted by our DFT code's difference from it on single points in r²SCAN. The HSE06 value comes from the same code and supercells as its levels, with no dispersion forces. The rev-vdW-DF2 value comes from single points in VASP on r²SCAN's structures and spins, at each charge within 0.5 eV of the lowest in r²SCAN. HSE06's and rev-vdW-DF2's formation energies haven't been checked against measurements. HSE06's value rests on elemental W, and a hybrid is poorly suited to a metal with partly filled d bands. The shift of VASP's values is 0.31 eV downwards.", "r²SCAN": {"program": "VASP, shifted towards our DFT code", "charge": 2, "energy_eV": 7.44}, "HSE06": {"program": "our DFT code", "charge": 2, "energy_eV": 7.72, "by_charge_with_fermi_level_at_valence_band_top_eV": {"+2": -2.83, "+1": 3.9, "0": 10.9, "−1": 19.82, "−2": 29.48}}, "rev-vdW-DF2": {"program": "VASP, shifted towards our DFT code", "charge": 2, "energy_eV": 7.51}}, "explaining_quantities": {"about": "These are for the first supercell, and the charges that came out stable, except those whose energy is only an estimate. Each functional relaxes from the last one's structure, and stops once it's predicted to gain under 8 meV more (16 in r²SCAN, after its first step), so distances may be a few hundredths of an Å off its own minimum, or still the last one's. One k-point can split bonds that should be equal, by as much as 6% for a soft centre in a narrow gap, and so a splitting of that size doesn't show a real distortion. A guest's move off its site may be false too. Orbitals are Kohn–Sham ones at the supercell's one k-point, which misses the band edges, and count from that functional's own valence-band top with no correction for the cell's charge, so they aren't transition levels. The nearest atoms needn't all be bonded.", "host_band_edges_on_r²SCAN's_structure_with_the_mean_potentials_aligned": {"r²SCAN": {"valence_band_top_eV": 0.0, "conduction_band_bottom_eV": 9.08}, "HSE06": {"valence_band_top_eV": -1.18, "conduction_band_bottom_eV": 9.34}}, "host_static_permittivity_in_r²SCAN_principal_values": [4.7, 4.7, 5.0], "r²SCAN": {"moments_and_shares": "within VASP's atomic spheres", "by_charge": {"+5": {"nearest_atoms_Å": {"F": [1.83, 1.88, 1.89, 1.89, 1.96, 2.0]}, "largest_move_of_a_host_atom_Å": 3.06, "the_cell's_moment_μB": 1, "moment_on_the_guest_μB": 0.88, "highest_filled_orbital": {"eV": 2.37, "percent_on_the_guest": 78}, "lowest_empty_orbital": {"eV": 3.4, "percent_on_the_guest": 78}}, "+4": {"no_atom_moved_in_this_functional": true, "nearest_atoms_Å": {"F": [1.92, 1.92, 1.96, 1.96, 1.97, 2.09]}, "largest_move_of_a_host_atom_Å": 3.0, "the_cell's_moment_μB": 2, "moment_on_the_guest_μB": 1.77, "highest_filled_orbital": {"eV": 3.75, "percent_on_the_guest": 80}, "lowest_empty_orbital": {"eV": 4.57, "percent_on_the_guest": 82}}, "+3": {"nearest_atoms_Å": {"F": [1.99, 2.02, 2.02, 2.05, 2.06, 2.13]}, "largest_move_of_a_host_atom_Å": 2.96, "the_cell's_moment_μB": 3, "moment_on_the_guest_μB": 2.66, "highest_filled_orbital": {"eV": 5.43, "percent_on_the_guest": 86}, "lowest_empty_orbital": {"eV": 8.16, "percent_on_the_guest": 90}}, "+2": {"nearest_atoms_Å": {"F": [2.04, 2.05, 2.05, 2.13, 2.13, 2.14], "Al": [2.47]}, "largest_move_of_a_host_atom_Å": 0.48, "the_cell's_moment_μB": 2, "moment_on_the_guest_μB": 1.83, "highest_filled_orbital": {"eV": 4.07, "percent_on_the_guest": 87}, "lowest_empty_orbital": {"eV": 6.75, "percent_on_the_guest": 90}}, "+1": {"nearest_atoms_Å": {"F": [2.12, 2.12, 2.13, 2.2, 2.2, 2.21], "Al": [2.4]}, "largest_move_of_a_host_atom_Å": 0.63, "the_cell's_moment_μB": 1, "moment_on_the_guest_μB": 0.9, "highest_filled_orbital": {"eV": 6.91, "percent_on_the_guest": 91}, "lowest_empty_orbital": {"eV": 7.65, "percent_on_the_guest": 91}}, "0": {"nearest_atoms_Å": {"F": [2.02, 2.04, 2.11, 2.11], "Al": [2.45, 2.46]}, "largest_move_of_a_host_atom_Å": 1.28, "the_cell's_moment_μB": 2, "moment_on_the_guest_μB": 1.76, "highest_filled_orbital": {"eV": 5.96, "percent_on_the_guest": 87}, "lowest_empty_orbital": {"eV": 8.03, "percent_on_the_guest": 89}}, "-1": {"nearest_atoms_Å": {"F": [2.04, 2.06, 2.15, 2.18], "Al": [2.31, 2.39]}, "largest_move_of_a_host_atom_Å": 1.61, "the_cell's_moment_μB": 1, "moment_on_the_guest_μB": 0.91, "highest_filled_orbital": {"eV": 7.44, "percent_on_the_guest": 87}, "lowest_empty_orbital": {"eV": 9.05, "percent_on_the_guest": 87}}, "-2": {"nearest_atoms_Å": {"F": [1.98, 2.07, 2.17], "Al": [2.43, 2.44]}, "largest_move_of_a_host_atom_Å": 2.21, "the_cell's_moment_μB": 2, "moment_on_the_guest_μB": 1.64, "highest_filled_orbital": {"eV": 6.33, "percent_on_the_guest": 85}, "lowest_empty_orbital": {"eV": 8.06, "percent_on_the_guest": 86}}}}, "HSE06": {"moments_and_shares": "Hirshfeld's and Voronoi's, in our DFT code", "by_charge": {"+5": {"nearest_atoms_Å": {"F": [1.81, 1.87, 1.88, 1.89, 1.93, 1.98]}, "largest_move_of_a_host_atom_Å": 3.07, "the_cell's_moment_μB": 1, "moment_on_the_guest_μB": 0.79, "highest_filled_orbital": {"eV": 2.87, "percent_on_the_guest": 63}, "lowest_empty_orbital": {"eV": 5.46, "percent_on_the_guest": 64}}, "+4": {"nearest_atoms_Å": {"F": [1.9, 1.91, 1.94, 1.95, 1.96, 2.08]}, "largest_move_of_a_host_atom_Å": 3.01, "the_cell's_moment_μB": 2, "moment_on_the_guest_μB": 1.61, "highest_filled_orbital": {"eV": 4.3, "percent_on_the_guest": 66}, "lowest_empty_orbital": {"eV": 6.68, "percent_on_the_guest": 67}}, "+3": {"nearest_atoms_Å": {"F": [1.98, 2.01, 2.01, 2.05, 2.06, 2.13]}, "largest_move_of_a_host_atom_Å": 2.96, "the_cell's_moment_μB": 3, "moment_on_the_guest_μB": 2.47, "highest_filled_orbital": {"eV": 5.89, "percent_on_the_guest": 71}, "lowest_empty_orbital": {"eV": 10.05, "percent_on_the_guest": 64}}, "+2": {"nearest_atoms_Å": {"F": [2.03, 2.04, 2.04, 2.12, 2.13, 2.13], "Al": [2.47]}, "largest_move_of_a_host_atom_Å": 0.48, "the_cell's_moment_μB": 2, "moment_on_the_guest_μB": 1.68, "highest_filled_orbital": {"eV": 4.67, "percent_on_the_guest": 46}, "lowest_empty_orbital": {"eV": 8.66, "percent_on_the_guest": 69}}, "+1": {"nearest_atoms_Å": {"F": [2.1, 2.1, 2.11, 2.2, 2.21, 2.21], "Al": [2.4]}, "largest_move_of_a_host_atom_Å": 0.62, "the_cell's_moment_μB": 1, "moment_on_the_guest_μB": 0.84, "highest_filled_orbital": {"eV": 7.43, "percent_on_the_guest": 70}, "lowest_empty_orbital": {"eV": 9.59, "percent_on_the_guest": 68}}, "0": {"nearest_atoms_Å": {"F": [2.01, 2.02, 2.1, 2.1], "Al": [2.44, 2.46]}, "largest_move_of_a_host_atom_Å": 1.31, "the_cell's_moment_μB": 2, "moment_on_the_guest_μB": 1.65, "highest_filled_orbital": {"eV": 6.38, "percent_on_the_guest": 69}, "lowest_empty_orbital": {"eV": 9.64, "percent_on_the_guest": 62}}, "-1": {"nearest_atoms_Å": {"F": [2.03, 2.05, 2.14, 2.17], "Al": [2.32, 2.39]}, "largest_move_of_a_host_atom_Å": 1.62, "the_cell's_moment_μB": 1, "moment_on_the_guest_μB": 0.83, "highest_filled_orbital": {"eV": 8.08, "percent_on_the_guest": 61}, "lowest_empty_orbital": {"eV": 10.85, "percent_on_the_guest": 59}}, "-2": {"nearest_atoms_Å": {"F": [1.96, 2.06, 2.17], "Al": [2.46]}, "largest_move_of_a_host_atom_Å": 2.22, "the_cell's_moment_μB": 2, "moment_on_the_guest_μB": 1.58, "highest_filled_orbital": {"eV": 6.89, "percent_on_the_guest": 66}, "lowest_empty_orbital": {"eV": 9.73, "percent_on_the_guest": 55}}}}, "DD-RSH-CAM": {"moments_and_shares": "Hirshfeld's and Voronoi's, in our DFT code", "by_charge": {"+6": {"nearest_atoms_Å": {"F": [1.76, 1.77, 1.79, 1.79, 1.82, 1.92]}, "largest_move_of_a_host_atom_Å": 3.46, "the_cell's_moment_μB": 0, "highest_filled_orbital": {"eV": 0.4, "percent_on_the_guest": 0}, "lowest_empty_orbital": {"eV": 8.87, "percent_on_the_guest": 62}}, "+5": {"nearest_atoms_Å": {"F": [1.79, 1.85, 1.86, 1.87, 1.92, 1.93]}, "largest_move_of_a_host_atom_Å": 3.18, "the_cell's_moment_μB": 1, "moment_on_the_guest_μB": 0.8, "highest_filled_orbital": {"eV": 3.13, "percent_on_the_guest": 64}, "lowest_empty_orbital": {"eV": 10.15, "percent_on_the_guest": 66}}, "+4": {"nearest_atoms_Å": {"F": [1.9, 1.91, 1.93, 1.93, 1.95, 2.06]}, "largest_move_of_a_host_atom_Å": 3.03, "the_cell's_moment_μB": 2, "moment_on_the_guest_μB": 1.65, "highest_filled_orbital": {"eV": 4.56, "percent_on_the_guest": 68}, "lowest_empty_orbital": {"eV": 11.42, "percent_on_the_guest": 68}}, "+3": {"nearest_atoms_Å": {"F": [1.97, 2.0, 2.01, 2.03, 2.04, 2.12]}, "largest_move_of_a_host_atom_Å": 2.98, "the_cell's_moment_μB": 3, "moment_on_the_guest_μB": 2.51, "highest_filled_orbital": {"eV": 6.56, "percent_on_the_guest": 72}, "lowest_empty_orbital": {"eV": 15.21, "percent_on_the_guest": 49}}, "+2": {"nearest_atoms_Å": {"F": [2.02, 2.02, 2.03, 2.13, 2.14, 2.14], "Al": [2.48]}, "largest_move_of_a_host_atom_Å": 0.55, "the_cell's_moment_μB": 2, "moment_on_the_guest_μB": 1.74, "highest_filled_orbital": {"eV": 6.11, "percent_on_the_guest": 47}, "lowest_empty_orbital": {"eV": 13.9, "percent_on_the_guest": 67}}, "+1": {"nearest_atoms_Å": {"F": [2.07, 2.08, 2.08, 2.22, 2.23, 2.24], "Al": [2.42]}, "largest_move_of_a_host_atom_Å": 0.71, "the_cell's_moment_μB": 1, "moment_on_the_guest_μB": 0.87, "highest_filled_orbital": {"eV": 8.74, "percent_on_the_guest": 73}, "lowest_empty_orbital": {"eV": 14.85, "percent_on_the_guest": 66}}, "0": {"nearest_atoms_Å": {"F": [2.01, 2.01, 2.09, 2.09], "Al": [2.45, 2.46]}, "largest_move_of_a_host_atom_Å": 1.49, "the_cell's_moment_μB": 2, "moment_on_the_guest_μB": 1.71, "highest_filled_orbital": {"eV": 7.98, "percent_on_the_guest": 51}, "lowest_empty_orbital": {"eV": 14.81, "percent_on_the_guest": 56}}, "-1": {"nearest_atoms_Å": {"F": [2.02, 2.08, 2.11, 2.18], "Al": [2.32, 2.39]}, "largest_move_of_a_host_atom_Å": 2.07, "the_cell's_moment_μB": 1, "moment_on_the_guest_μB": 0.84, "highest_filled_orbital": {"eV": 9.79, "percent_on_the_guest": 64}, "lowest_empty_orbital": {"eV": 15.82, "percent_on_the_guest": 38}}, "-2": {"nearest_atoms_Å": {"F": [1.95, 2.05, 2.18], "Al": [2.46]}, "largest_move_of_a_host_atom_Å": 2.36, "the_cell's_moment_μB": 2, "moment_on_the_guest_μB": 1.65, "highest_filled_orbital": {"eV": 8.33, "percent_on_the_guest": 44}, "lowest_empty_orbital": {"eV": 14.78, "percent_on_the_guest": 47}}, "-3": {"nearest_atoms_Å": {"F": [2.0, 2.1, 2.14], "Al": [2.38, 2.39]}, "largest_move_of_a_host_atom_Å": 2.42, "the_cell's_moment_μB": 1, "moment_on_the_guest_μB": 0.83, "highest_filled_orbital": {"eV": 10.04, "percent_on_the_guest": 59}, "lowest_empty_orbital": {"eV": 15.56, "percent_on_the_guest": 42}}, "-4": {"nearest_atoms_Å": {"F": [2.14, 2.18, 2.18], "Al": [2.42, 2.44, 2.51, 2.64]}, "largest_move_of_a_host_atom_Å": 2.2, "the_cell's_moment_μB": 0, "highest_filled_orbital": {"eV": 9.35, "percent_on_the_guest": 63}, "lowest_empty_orbital": {"eV": 15.13, "percent_on_the_guest": 46}}}}}, "structure": {"host": {"relaxed_in": "r²SCAN", "relaxed_by": "our DFT code", "cell": {"a": 4.884, "c": 12.484}, "sites": [["Al", "6b", 0, 0, 0], ["F", "18e", 0.4135, 0, 0.25]], "starting_structure": "a measured one from the Crystallography Open Database"}, "defect_in_r²SCAN": {"supercell_vectors_Å": [[-4.884, -8.459, 0.0], [-9.768, 0.0, 0.0], [-4.884, -2.82, -8.323]], "the_16_nearest_atoms_from_the_guest_by_charge_Å": {"+5": [["F", 0.72, -1.28, 1.09], ["F", 1.5, 0.23, -1.12], ["F", 0.66, 1.42, 1.06], ["F", -0.94, 1.14, -1.18], ["F", -1.71, -0.25, 0.92], ["F", -0.92, -1.46, -1.02], ["Al", -2.74, -1.5, 0.0], ["F", 3.13, -0.37, 0.93], ["F", -3.3, 0.0, -1.0], ["F", -1.4, 3.04, 0.95], ["F", 1.91, 2.77, -1.1], ["F", 1.31, -3.17, -1.0], ["F", -2.0, -2.84, 0.85], ["Al", -0.05, 2.88, 2.12], ["F", 0.98, -1.7, -3.01], ["F", 0.94, 1.65, -3.1]], "+4": [["F", 0.87, -1.27, 1.14], ["F", 1.55, 0.24, -1.11], ["F", 0.67, 1.46, 1.11], ["F", -1.71, -0.28, 0.93], ["F", -1.0, 1.22, -1.19], ["F", -1.0, -1.52, -1.03], ["Al", -2.66, -1.52, 0.0], ["F", 3.21, -0.35, 0.96], ["F", -3.32, 0.0, -0.99], ["F", -1.42, 3.05, 0.97], ["Al", -0.03, 2.83, 2.09], ["F", 1.91, 2.77, -1.09], ["F", 1.29, -3.16, -0.99], ["F", 0.97, -1.69, -2.99], ["F", -1.99, -2.88, 0.86], ["Al", 2.48, 1.44, -2.18]], "+3": [["F", 0.71, 1.49, 1.12], ["F", 1.69, 0.21, -1.08], ["F", 0.91, -1.35, 1.2], ["F", -1.76, -0.33, 1.0], ["F", -1.03, 1.27, -1.25], ["F", -1.02, -1.56, -1.03], ["Al", -2.62, -1.51, 0.05], ["F", 3.25, -0.36, 0.99], ["F", -3.34, 0.0, -0.97], ["Al", -0.02, 2.79, 2.08], ["F", -1.43, 3.03, 0.98], ["F", 1.92, 2.77, -1.08], ["Al", 2.48, 1.4, -2.13], ["F", 0.98, -1.69, -2.97], ["F", 1.3, -3.17, -0.97], ["Al", 2.44, -1.49, 2.13]], "+2": [["F", -0.76, 1.69, -0.86], ["F", -1.08, -1.52, -0.86], ["F", 1.86, -0.19, -0.86], ["F", -1.91, 0.03, 0.93], ["F", 0.99, 1.64, 0.93], ["F", 0.94, -1.68, 0.93], ["Al", 0.0, 0.0, -2.47], ["Al", -0.06, 3.07, 0.05], ["Al", -2.63, -1.6, 0.05], ["Al", 2.7, -1.48, 0.05], ["F", -1.38, 2.62, 1.24], ["F", -1.58, -2.51, 1.23], ["F", 2.97, -0.12, 1.23], ["F", -1.02, 1.03, 3.1], ["F", -0.38, -1.41, 3.1], ["F", 1.42, 0.37, 3.1]], "+1": [["F", 1.93, -0.16, -0.85], ["F", -1.05, -1.65, -0.81], ["F", -0.86, 1.75, -0.85], ["F", 1.0, 1.71, 0.95], ["F", -1.99, 0.03, 0.95], ["F", 0.98, -1.73, 0.97], ["Al", -0.03, 0.05, -2.4], ["Al", -2.59, -1.59, 0.05], ["Al", 2.68, -1.45, 0.07], ["Al", -0.08, 3.05, 0.04], ["F", -1.39, 2.66, 1.26], ["F", 3.0, -0.11, 1.26], ["F", -1.62, -2.53, 1.28], ["F", 1.4, 0.39, 3.1], ["F", -1.03, 1.04, 3.11], ["F", -0.38, -1.4, 3.11]], "0": [["F", 0.25, -2.0, 0.04], ["F", 0.23, 2.03, -0.06], ["F", -0.22, -0.08, 2.09], ["F", -0.21, 0.09, -2.1], ["Al", -1.94, -1.22, -0.85], ["Al", -1.91, 1.28, 0.87], ["F", 2.03, 1.03, 1.99], ["F", 2.04, -1.02, -2.01], ["F", -3.08, 0.01, 0.0], ["F", 3.09, 0.01, -0.01], ["F", 1.67, -1.57, 2.19], ["F", 1.68, 1.58, -2.19], ["Al", 1.16, -0.08, 3.16], ["Al", 1.16, 0.09, -3.17], ["Al", 1.17, -2.97, 1.13], ["Al", 1.17, 2.98, -1.14]], "-1": [["F", 0.37, -2.0, -0.07], ["F", 0.4, 2.02, 0.04], ["F", -0.1, -0.13, -2.14], ["F", -0.09, 0.08, 2.18], ["Al", -2.05, -0.92, -0.56], ["Al", -1.83, 1.27, 0.86], ["F", 3.15, -0.04, -0.02], ["F", 1.74, 1.48, -2.18], ["F", 2.2, 1.02, 2.04], ["F", 1.73, -1.59, 2.13], ["F", 2.2, -1.1, -2.07], ["F", -3.3, 0.1, 0.11], ["Al", 1.27, 2.9, -1.14], ["Al", 1.22, -2.97, 1.05], ["Al", 1.23, -0.01, -3.17], ["Al", 1.28, -0.12, 3.16]], "-2": [["F", 0.6, 0.93, -1.64], ["F", 0.17, -0.52, 1.99], ["F", 1.99, -0.78, -0.42], ["Al", -0.14, -2.43, 0.07], ["Al", -1.76, -0.64, -1.57], ["Al", -1.66, 1.96, 0.45], ["F", -0.04, 2.01, 1.77], ["F", 2.21, 1.07, 1.62], ["Al", 0.79, 0.86, 2.83], ["F", -0.51, -0.49, -3.0], ["F", 1.82, 2.6, -0.45], ["F", -0.69, 3.13, -0.68], ["F", -2.75, 1.14, 1.67], ["F", -3.25, -1.05, -0.56], ["F", -1.51, -3.19, -0.51], ["F", -0.27, -3.16, 1.68]]}}}, "notes": {"on all the methods": ["Charges from +6 to −4 were calculated, in a supercell of 64 atoms whose images lie 9.8 Å apart. There, at one mean-value k-point, away from Γ, VASP relaxed 182 defect structures with PBEsol, and then, with r²SCAN, the best at each charge that the defect held. A relaxation stops, often at its first step in the second functional, once it is predicted to gain under 4 meV more in the first or 8 meV in the second (16 after its first step), and that gain is counted. One that runs out of steps may have up to 50 meV left. The size correction (after Kumagai and Oba) uses a static permittivity of 4.7 to 5.0 by axis. Of the structures in PBEsol, 108 began from random places, at charges of +5, +4, +3, +2, +1, 0, −1, −2 and −3, and eight of these came to no usable end. Where PBEsol left other forms near the best there, the lowest few were relaxed in r²SCAN too. Last, 20 in PBEsol began from the best structure of a nearby charge. That stage, with its finds carried to nearby charges, lowered the first supercell's own state by 0.53 eV at 0 and 0.61 eV at −1. After all that, four more structures were supplied, since other runs of ours suggested a lower state or a further stable charge. At +6 there was one that we had reached by relaxations, at this charge or others, from a starting structure with the guest in a host atom's place and that atom beside it. At +5, +4 and +3 there were three that we had reached by relaxations, at this charge or others, from a structure that our searches by DFT had found for another guest in this crystal. Each was relaxed in r²SCAN in the first supercell and, if it was sound there, in the larger one, which decides. That lowered r²SCAN's own state by 4.50 eV at +6, 3.26 eV at +5, 2.22 eV at +4 and 0.60 eV at +3. Each form that we had reached so was also tried in PBEsol at any nearby charge where it seemed promising, and only the best were supplied.", "But for what was supplied, only its likeliest places and some random ones were calculated, so a lower one may have been missed.", "A guest that takes a host atom's site, and leaves that atom between the others, can count as this defect too, but the search often misses such forms. The values aren't compared with those of the two as separate defects, which may cost less.", "At a charge of 0 and −1 the larger supercell changed the energy by far more than is usual, so the two cells may have relaxed to different structures, and the energies and levels there are less sure.", "Only the nearest neighbours are listed, so longer bonds may be left out.", "Every value leaves out spin–orbit coupling, which in r²SCAN hardly changes the host's gap. It is strong in the 5d shell of W, so any level or spin that involves that shell is less sure.", "The host was relaxed with its symmetry kept. On a coarser k-mesh that both codes took, VASP's gap with the supercell's PAW files differs from our DFT code's in HSE06 by −0.041 eV (−0.4%), and in DD-RSH-CAM by −0.172 eV (−1.1%). The conduction-band bottom is set by our DFT code's gap, so depths below it from VASP's cells would change by as much against VASP's own.", "DD-RSH-CAM's share of exact exchange comes from the electronic permittivity in r²SCAN, and wasn't made self-consistent. Fitted to the screening in the random-phase approximation on r²SCAN's bands, its inverse range is 1.55 Å⁻¹.", "The search can still miss a lower structure. In 91 settled defects of a random sample, twelve further random starting structures at each charge that they held lowered the least energy at some Fermi level by over 0.1 eV in 11, in r²SCAN's first supercell. The median of those falls was 0.4 eV (17% of the gap), and the largest 1.9 eV. Counting unstable charges too, 27 of 424 states fell by over 0.1 eV. This record's values include no such further random structures.", "To scale any error here, 0.1 eV is 0.95% of this crystal's gap in HSE06. The tests and other runs of ours that the methods' notes cite mostly used earlier builds of the programs."], "on r²SCAN": ["In r²SCAN the two codes differ on the level (+5/+4) by 0.25 eV, or 2% of the gap.", "Aligned by the mean electrostatic potential, HSE06's valence-band top lies 1.18 eV below r²SCAN's, and its conduction-band bottom 0.26 eV above r²SCAN's, whose gap is 9.08 eV with the supercell's settings. Unless it is said below, a deep level stays put while those edges move, so its depth changes by that edge's shift.", "With r²SCAN, VASP also relaxed the states that are stable or nearly so in a larger supercell, of 152 atoms whose images lie 12.5 Å apart, and corrected them likewise. That changed their energies by +0.89 eV at +6, +0.47 eV at +5, +0.44 eV at +4, +0.58 eV at +3, +0.13 eV at +2, +0.01 eV at +1, −0.52 eV at 0, −0.64 eV at −1 and −0.31 eV at −2. The results include those changes, while the structures are the first cell's. Any other charge takes the change of the nearest one that was repeated. A still larger cell might move (+4/+3), (+3/+2), (+2/+1), (+1/0), (0/−1), (−1/−2) and the formation energy by up to as much again, either way.", "At a charge of +4, with two unpaired electrons and 91% of the atoms' spin on one W, it has 6 F at 1.92 to 2.09 Å, and one Al atom has moved 3.0 Å away from it. At a charge of +3, with three unpaired electrons and 93% of the atoms' spin on one W, it has 6 F at 1.99 to 2.13 Å, and one Al atom has moved 3.0 Å away from it. At a charge of +5, with one unpaired electron and 86% of the atoms' spin on one W, it has 6 F at 1.83 to 2.00 Å, and one Al atom has moved 3.1 Å away from it. At a charge of +2, with two unpaired electrons and 92% of the atoms' spin on one W, it has 6 F at 2.04 to 2.14 Å and 1 Al at 2.47 Å. At a charge of +1, with one unpaired electron and 93% of the atoms' spin on one W, it has 6 F at 2.12 to 2.21 Å and 1 Al at 2.40 Å.", "At a charge of +3 the defect can capture an electron from the conduction-band bottom, which frees 5.95 eV. The atoms then rearrange, by 32.2 amu^½ Å in mass-weighted distance, and give 4.15 eV to phonons, so the emission peaks at 1.80 eV. That relaxation includes its change of +0.45 eV from the first supercell to the larger one in r²SCAN, since that cell changed the two charges' energies unequally. An atom moves by 1.5 Å or more, even to the nearest copy of the final structure. Any error in HSE06's gap passes into these energies. So this capture's relaxation may include a step from one well to another, which one pair of parabolas doesn't describe, and no phonon energy, Huang–Rhys factor, barrier or width is given. This isn't the light of a transition within W's own d or f shells, which wasn't calculated. In our tests of an earlier version of this method in GaN, emission peaks were 0.15 to 0.9 eV too low, or 4 to 26% of its gap. The guest has a host atom's site at a charge of +3 but not at +2, so the zero-phonon line and any relaxation energy include that rearrangement, which a capture may not bring about.", "Where W has a partly filled d or f shell, its levels are less sure, since r²SCAN misplaces such a shell. At a charge of +5 the correction for the cell's size is 9.8 eV. It takes the charge as a point, and hasn't been tested here at so high a charge, so what rests on that state is less sure than usual.", "With the Fermi level at the valence-band top, the formation energy is 51.81 eV at a charge of −4. By these runs that charge is never stable, and in a larger cell the defect may not keep it.", "With the Fermi level less than 2.77 eV above the valence-band top its energy is below zero, so it would form until it had pushed the Fermi level back.", "The size correction reaches 14.9 eV in the first supercell, so the energy at a charge of +6, +5, +4, +3, +2 and −3 is less sure. By this method, the last hole at a charge of +5 is bound hardly more deeply, if at all, than one that traps itself in the perfect crystal, which gains 1.62 eV with its self-interaction avoided. So it may belong or pass to the host, and that charge may not be stable. Its structure at a charge of 0, −1 and −2 isn't described here, and may differ by bonds that are broken or made. HSE06 often makes so wide a gap too narrow, by a few tenths of an eV or, in the widest, by over 2 eV, so levels may lie further from one edge or both than is given, and one just inside the true gap may be missed. The edges' error also passes into the formation energies of charged states, and of those with a shallow or localised carrier.", "The chemical potentials rest on energies at 0 K in r²SCAN, by our DFT code, of the elements, the host and any competing phases, each relaxed within its symmetry and searched for lower magnetic states in small cells. Those phases were picked from lists of known and predicted crystals by earlier calculations and learned potentials' estimates, so one may have been missed. Unmeasured cells that seem to be only the host with a little of the guest weren't counted.", "At a charge of +5, +4 and +3 it has in effect taken one Al's site in the first supercell, so the atom without a site is the host's."], "on HSE06": ["Our DFT code then relaxed the perfect cell and 23 of the defect's structures in HSE06, on the same lattice. The perfect cell's atoms moved by up to 0.01 Å, which gained 0.02 eV, and the defect's structures were given the same moves beforehand. The valence-band top and the gap of 10.54 eV are HSE06's by our DFT code for the crystal's own cell, whose atoms were relaxed likewise, but on a k-mesh and with its symmetry kept. That widened the gap by 0.03 eV.", "At each structure's end our DFT code searched for a lower electronic state, with the net spin free. The atoms were held in that search, so it can miss a state that is lower only once they have moved. For the states that count it found none more than 0.03 eV lower.", "At a charge of +5 the defect was also relaxed from the structure and spin that it has in DD-RSH-CAM, which didn't finish soundly. At a charge of +4 the defect was also relaxed from the structure and spin that it has in DD-RSH-CAM, which gave no clearly lower state that it holds tightly. At a charge of 0 the defect was also relaxed from the structure and spin that it has in DD-RSH-CAM, which gave no clearly lower state that it holds tightly. At a charge of −4 the defect was also relaxed from the structure and spin that it has in DD-RSH-CAM, which didn't finish soundly. At a charge of −3 the defect was also relaxed from the structure and spin that it has in DD-RSH-CAM, which gave no clearly lower state that it holds tightly. At a charge of −1 the defect was also relaxed from the structure and spin that it has in DD-RSH-CAM, which gave no clearly lower state that it holds tightly. At a charge of −2 the defect was also relaxed from the structure and spin that it has in DD-RSH-CAM, which gave no clearly lower state that it holds tightly. Last, this hybrid relaxed the defect straight from each supplied structure. At +6, +5, +4 and +3 that gave the state that counts, whose gain on relaxing is from there.", "With r²SCAN, VASP also relaxed the states that are stable or nearly so in a larger supercell, of 152 atoms whose images lie 12.5 Å apart, and corrected them likewise. That changed their energies by +0.89 eV at +6, +0.47 eV at +5, +0.44 eV at +4, +0.58 eV at +3, +0.13 eV at +2, +0.01 eV at +1, −0.52 eV at 0, −0.64 eV at −1 and −0.31 eV at −2. HSE06 wasn't run in that cell, and its energies at those charges are given the same changes. A still larger cell might move a level by up to as much again, either way. Any other charge takes the change of the nearest one that was repeated.", "As the Fermi level rises through the gap, the defect's charge goes from +5 to +4, then +3, then +2, then +1, then 0, then −1, then −2. (+5/+4) lies 1.40 eV above the valence-band top and 9.15 eV below the conduction-band bottom. (+4/+3) lies 3.56 eV above the valence-band top and 6.99 eV below the conduction-band bottom. (+3/+2) lies 4.74 eV above the valence-band top and 5.81 eV below the conduction-band bottom. (+2/+1) lies 6.73 eV above the valence-band top and 3.82 eV below the conduction-band bottom. (+1/0) lies 6.99 eV above the valence-band top and 3.55 eV below the conduction-band bottom. (0/−1) lies 8.92 eV above the valence-band top and 1.63 eV below the conduction-band bottom. (−1/−2) lies 9.66 eV above the valence-band top and 0.88 eV below the conduction-band bottom.", "Counting from the valence-band top, the study from r²SCAN's energies, in HSE06's gap of 10.52 eV on r²SCAN's structure, has (+5/+4) at 1.30 eV; (+4/+3) at 3.45 eV; (+3/+2) at 4.57 eV; (+2/+1) at 6.71 eV; (+1/0) at 7.04 eV; (0/−1) at 9.05 eV; (−1/−2) at 9.61 eV.", "At a charge of +4, with two unpaired electrons and 80% of the atoms' spin on one W, it has 6 F at 1.90 to 2.08 Å, and one Al atom has moved 3.0 Å away from it. At a charge of +5, with one unpaired electron and 79% of the atoms' spin on one W, it has 6 F at 1.81 to 1.98 Å, and one Al atom has moved 3.1 Å away from it. At a charge of +3, with three unpaired electrons and 82% of the atoms' spin on one W, it has 6 F at 1.98 to 2.13 Å, and one Al atom has moved 3.0 Å away from it. At a charge of +2, with two unpaired electrons and 83% of the atoms' spin on one W, it has 6 F at 2.03 to 2.13 Å and 1 Al at 2.47 Å. At a charge of +1, with one unpaired electron and 83% of the atoms' spin on one W, it has 6 F at 2.10 to 2.21 Å and 1 Al at 2.40 Å.", "The defect's own relaxation in HSE06 gained 0.03 eV at +6, 0.02 eV at +5, 0.01 eV at +4, 0.01 eV at +3, 0.01 eV at +2, 0.01 eV at +1, 0.03 eV at 0, 0.02 eV at −1, 0.02 eV at −2, 0.03 eV at −3 and 0.04 eV at −4.", "At a charge of +3 the defect can capture an electron from the conduction-band bottom, which frees 5.81 eV. The atoms then rearrange, by 32.1 amu^½ Å in mass-weighted distance, and give 4.19 eV to phonons, so the emission peaks at 1.62 eV. That relaxation includes its change of +0.45 eV from the first supercell to the larger one in r²SCAN, since that cell changed the two charges' energies unequally. An atom moves by 1.5 Å or more, even to the nearest copy of the final structure. Any error in HSE06's gap passes into these energies. So this capture's relaxation may include a step from one well to another, which one pair of parabolas doesn't describe, and no phonon energy, Huang–Rhys factor, barrier or width is given. With the atoms held, the captured electron's level lies near its band as the supercell's own run has that, which needn't be at the edge from which these energies count. So it may be mixed with that band's states, which would weaken the forces, and the phonons' energy, the Huang–Rhys factor and any emission's width aren't settled. This isn't the light of a transition within W's own d or f shells, which wasn't calculated. This hybrid's light, as it's calculated here, wasn't checked against measurement. The guest has a host atom's site at a charge of +3 but not at +2, so the zero-phonon line and any relaxation energy include that rearrangement, which a capture may not bring about.", "Where W has a partly filled d or f shell, its levels are less sure, since its starting structures and spins come mostly from semilocal functionals, and a hybrid too can misplace such a shell. At a charge of +5 the correction for the cell's size is 8.6 eV. It takes the charge as a point, and hasn't been tested here at so high a charge, so what rests on that state is less sure than usual.", "In the study in r²SCAN, the last hole at a charge of +5 is bound hardly more deeply, if at all, than one that traps itself in the perfect crystal, which gains 1.62 eV with its self-interaction avoided. So it may belong or pass to the host, and that charge may not be stable. HSE06 often makes so wide a gap too narrow, by a few tenths of an eV or, in the widest, by over 2 eV, so levels may lie further from one edge or both than is given, and one just inside the true gap may be missed.", "At a charge of +5, +4 and +3 it has in effect taken one Al's site in the first supercell, so the atom without a site is the host's."], "on DD-RSH-CAM": ["Our DFT code then relaxed the perfect cell and 22 of the defect's structures in DD-RSH-CAM, on the same lattice. The perfect cell's atoms moved by up to 0.14 Å, which gained 0.98 eV, and the defect's structures were given the same moves beforehand. The valence-band top and the gap of 15.53 eV are DD-RSH-CAM's by our DFT code for the crystal's own cell, whose atoms were relaxed likewise, but on a k-mesh and with its symmetry kept. That widened the gap by 0.12 eV. DD-RSH-CAM's share of exact exchange falls from 100% at short range to 51% at long range, which is the inverse of the crystal's electronic permittivity, and is half way between at 0.3 Å.", "At each structure's end our DFT code searched for a lower electronic state, with the net spin free. The atoms were held in that search, so it can miss a state that is lower only once they have moved. For the states that count it found none more than 0.03 eV lower.", "At a charge of +5 the defect was also relaxed from the structure and spin that it has in HSE06, which gave no clearly lower state that it holds tightly. At a charge of +4 the defect was also relaxed from the structure and spin that it has in HSE06, which gave no clearly lower state that it holds tightly. At a charge of 0 the defect was also relaxed from the structure and spin that it has in HSE06, which gave no clearly lower state that it holds tightly. At a charge of −3 the defect was also relaxed from the structure and spin that it has in HSE06, which gave no clearly lower state that it holds tightly. At a charge of −1 the defect was also relaxed from the structure and spin that it has in HSE06, which gave no clearly lower state that it holds tightly. At a charge of −2 the defect was also relaxed from the structure and spin that it has in HSE06, which gave no clearly lower state that it holds tightly. Last, this hybrid relaxed the defect straight from each supplied structure. At +6, +5, +4 and +3 that gave the state that counts, whose gain on relaxing is from there.", "With r²SCAN, VASP also relaxed the states that are stable or nearly so in a larger supercell, of 152 atoms whose images lie 12.5 Å apart, and corrected them likewise. That changed their energies by +0.89 eV at +6, +0.47 eV at +5, +0.44 eV at +4, +0.58 eV at +3, +0.13 eV at +2, +0.01 eV at +1, −0.52 eV at 0, −0.64 eV at −1 and −0.31 eV at −2. DD-RSH-CAM wasn't run in that cell, and its energies at those charges are given the same changes. A still larger cell might move a level by up to as much again, either way. Any other charge takes the change of the nearest one that was repeated.", "As the Fermi level rises through the gap, the defect's charge goes from +6 to +5, then +4, then +3, then +2, then +1, then 0, then −1, then −2, then −3, then −4. (+6/+5) lies 1.95 eV above the valence-band top and 13.58 eV below the conduction-band bottom. (+5/+4) lies 3.78 eV above the valence-band top and 11.75 eV below the conduction-band bottom. (+4/+3) lies 6.10 eV above the valence-band top and 9.42 eV below the conduction-band bottom. (+3/+2) lies 7.98 eV above the valence-band top and 7.55 eV below the conduction-band bottom. (+2/+1) lies 10.03 eV above the valence-band top and 5.50 eV below the conduction-band bottom. (+1/0) lies 10.19 eV above the valence-band top and 5.33 eV below the conduction-band bottom. (0/−1) lies 12.18 eV above the valence-band top and 3.34 eV below the conduction-band bottom. (−1/−2) lies 13.43 eV above the valence-band top and 2.10 eV below the conduction-band bottom. (−2/−3) lies 14.31 eV above the valence-band top and 1.22 eV below the conduction-band bottom. (−3/−4) lies 14.54 eV above the valence-band top and 0.99 eV below the conduction-band bottom.", "Counting from the valence-band top, the study from r²SCAN's energies, in HSE06's gap of 10.5 eV, has (+5/+4) at 1.30 eV; (+4/+3) at 3.45 eV; (+3/+2) at 4.57 eV; (+2/+1) at 6.71 eV; (+1/0) at 7.04 eV; (0/−1) at 9.05 eV; (−1/−2) at 9.61 eV. That puts (+5/+4) 9.22 eV, (+4/+3) 7.07 eV, (+3/+2) 5.95 eV, (+2/+1) 3.81 eV, (+1/0) 3.48 eV, (0/−1) 1.47 eV and (−1/−2) 0.91 eV below HSE06's conduction-band bottom.", "At a charge of +4, with two unpaired electrons and 82% of the atoms' spin on one W, it has 6 F at 1.90 to 2.06 Å, and one Al atom has moved 3.0 Å away from it. At a charge of +5, with one unpaired electron and 80% of the atoms' spin on one W, it has 6 F at 1.79 to 1.93 Å, and one Al atom has moved 3.2 Å away from it. At a charge of +3, with three unpaired electrons and 84% of the atoms' spin on one W, it has 6 F at 1.97 to 2.12 Å, and one Al atom has moved 3.0 Å away from it. At a charge of +6, it has 6 F at 1.76 to 1.92 Å, and one Al atom has moved 3.5 Å away from it. At a charge of +2, with two unpaired electrons and 84% of the atoms' spin on one W, it has 6 F at 2.02 to 2.14 Å.", "The defect's own relaxation in DD-RSH-CAM gained 0.61 eV at +6, 0.66 eV at +5, 0.59 eV at +4, 0.62 eV at +3, 0.32 eV at +2, 0.29 eV at +1, 0.55 eV at 0, 0.70 eV at −1, 0.63 eV at −2, 0.67 eV at −3 and 1.26 eV at −4.", "At a charge of +2 the defect can capture a hole from the valence-band top, which frees 7.98 eV. The atoms then rearrange, by 32.4 amu^½ Å in mass-weighted distance, and give 3.26 eV to phonons, so the emission peaks at 4.71 eV. That relaxation includes its change of −0.35 eV from the first supercell to the larger one in r²SCAN, since that cell changed the two charges' energies unequally. Of the first supercell's 3.61 eV, 2.08 eV is the correction for the cell's size, mostly for the ions' polarisation beyond it. The motion and its forces are only those within the cell. An atom moves by 1.5 Å or more, even to the nearest copy of the final structure. Any error in DD-RSH-CAM's gap passes into these energies. So this capture's relaxation may include a step from one well to another, which one pair of parabolas doesn't describe, and no phonon energy, Huang–Rhys factor, barrier or width is given. This isn't the light of a transition within W's own d or f shells, which wasn't calculated. This hybrid's light, as it's calculated here, wasn't checked against measurement. The guest has a host atom's site at a charge of +3 but not at +2, so the zero-phonon line and any relaxation energy include that rearrangement, which a capture may not bring about.", "Where W has a partly filled d or f shell, its levels are less sure, since its starting structures and spins come mostly from semilocal functionals, and a hybrid too can misplace such a shell. At a charge of +6 the correction for the cell's size is 13.8 eV. It takes the charge as a point, and hasn't been tested here at so high a charge, so what rests on that state is less sure than usual.", "The charges +1 and −3 are stable by 0.11 eV at most, which is within this method's error, so they may not all be stable. In the study in r²SCAN, the last hole at a charge of +6 and +5 is bound hardly more deeply, if at all, than one that traps itself in the perfect crystal, which gains 1.62 eV with its self-interaction avoided. So it may belong or pass to the host, and those charges may not be stable. In our tests on seven alkali halides, DD-RSH-CAM's gap was within 0.45 eV of the measured one in five, and 0.8 and 1.3 eV too wide in the two fluorides. So this gap may be too wide, and levels may lie nearer one edge or both than is given.", "At a charge of +6, +5, +4 and +3 it has in effect taken one Al's site in the first supercell, so the atom without a site is the host's."]}, "run_times": ["HSE06 single point, with a search for lower states, in our DFT code (64 atoms): 109 s on 8 vCPUs (AMD EPYC).", "HSE06 relaxation, with a search for lower states, in our DFT code, 20 runs (64 to 65 atoms): 71 to 1,771 s each on 8 vCPUs (AMD EPYC, Intel Xeon).", "HSE06 band edges of the host in our DFT code (8 atoms): 6 s on 16 vCPUs (AMD EPYC).", "HSE06 relaxation of the host's own cell in our DFT code (8 atoms): 19 s on 8 vCPUs (AMD EPYC).", "HSE06 band edges of the host in our DFT code (8 atoms): 10 s on 8 vCPUs (AMD EPYC).", "DD-RSH-CAM single point, with a search for lower states, in our DFT code (64 atoms): 190 s on 8 vCPUs (AMD EPYC).", "DD-RSH-CAM relaxation, with a search for lower states, in our DFT code, 20 runs (64 to 65 atoms): 182 to 4,584 s each on 8 vCPUs (AMD EPYC, Intel Xeon).", "DD-RSH-CAM band edges of the host in our DFT code (8 atoms): 11 s on 16 vCPUs (AMD EPYC).", "DD-RSH-CAM relaxation of the host's own cell in our DFT code (8 atoms): 32 s on 8 vCPUs (AMD EPYC).", "DD-RSH-CAM band edges of the host in our DFT code (8 atoms): 18 s on 8 vCPUs (AMD EPYC).", "HSE06 relaxation, with a search for lower states, in our DFT code, 5 runs (65 atoms): 14 to 39 s each on one H100.", "HSE06 single point, with a search for lower states, in our DFT code (65 atoms): 39 s on one H100.", "DD-RSH-CAM relaxation, with a search for lower states, in our DFT code, 6 runs (64 to 65 atoms): 24 to 84 s each on one H100.", "DD-RSH-CAM single point, with a search for lower states, in our DFT code (65 atoms): 20 s on one H100.", "HSE06 single point of a reference in our DFT code (1 atoms): 19 s on 8 vCPUs (AMD EPYC).", "r²SCAN single point, with a search for lower states, in our DFT code, 9 runs (64 to 65 atoms): 21 to 106 s each on 8 vCPUs (AMD EPYC, AMD EPYC 9755, Intel Xeon).", "r²SCAN single point of a reference in our DFT code (1 atoms): 5 s on 8 vCPUs (AMD EPYC)."]}